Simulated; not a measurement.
{"formula": "Eu(SeO3)Cl", "space_group": "Pnma", "property": "orbital make-up of the electronic states", "method": {"name": "r²SCAN, with Löwdin's projections of the states", "program": "our DFT code", "known_error": "In our tests on 61 crystals, our DFT code and VASP agreed within 0.05 eV on a centre and 1 point on a share nine times in ten, but another choice of orbitals often changes a share by 10 to 60% of itself, and typically moves a centre by 0.1 eV, or by 0.3 for an early metal's d and 0.7 for a metal's p."}, "notes": ["Our DFT code projects the states on free atoms' orbitals, made orthogonal by Löwdin's method, and our own script averages over energy, so counts and shares are approximate.", "A shell's centre is the mean energy of the middle 80% of its filled states, over all its element's atoms, and its marks are the means around their 10% and 90% points. Its count includes its share of the bonds, so a formally empty shell has one too.", "What a shell has below the lowest energy that is counted, as in the 2s bands of N, O and F, is left out, so its count can be short.", "Energies are from the valence-band top, and states are counted down to −12 eV. A shell may have gaps between its marks, so its centre is a mean and needn't be a level. Weight in a distant band can pull a mark far out, and the centre too.", "The shares of the highest filled and the lowest empty state are means over any states that are degenerate with them. Those within 0.3 eV can differ, since a flatter band nearby can outweigh that state.", "The rest of the states lies in shells that aren't named, such as most elements' outer s, or in no orbital, as between the atoms. Most metals' empty p shells aren't projected on, so their neighbours' counts and shares take in part of that weight.", "The d shell of Eu is wide enough to take in part of the neighbours' states, so its weight in the filled states can be too high.", "These states are calculated without spin–orbit coupling, which would split Eu 4f and Se 4p.", "The remaining notes are on the crystal's structure and ground state.", "r²SCAN puts Eu's filled 4f levels too high, which narrows the gap of a compound of divalent Eu or closes it, and its volume can be 5% too small. It also binds trivalent Eu too weakly, by about 0.6 eV for each Eu atom beyond its usual error, in our test against measurement.", "Beside the open 4f shell of trivalent Ce, Eu or Yb, the gap in r²SCAN usually opens at the 4f levels, and was 4 to 8 times too narrow in our tests on five oxides.", "r²SCAN can choose the wrong magnetic order, or give one to a crystal that really has none."], "caution": "The crystal's structure or ground state is in some doubt; see the notes after the results.", "values": {"filled_shells": {"Eu 5d": {"electrons_per_atom": 1.2, "centre_eV": -2.63, "lower_mark_eV": -5.7, "upper_mark_eV": -0.9}, "Eu 4f": {"electrons_per_atom": 6.2, "centre_eV": -0.96, "lower_mark_eV": -1.7, "upper_mark_eV": -0.3}, "Se 4p": {"electrons_per_atom": 2.1, "centre_eV": -4.58, "lower_mark_eV": -5.7, "upper_mark_eV": -0.9}, "Cl 3p": {"electrons_per_atom": 5.5, "centre_eV": -1.25, "lower_mark_eV": -2.2, "upper_mark_eV": -0.5}, "O 2p": {"electrons_per_atom": 4.8, "centre_eV": -2.41, "lower_mark_eV": -5.6, "upper_mark_eV": -0.5}}, "shares_within_0.3_eV_of_the_valence_band_top_percent": {"O 2p": 38, "Eu 4f": 33, "Cl 3p": 15, "Se 4p": 6, "Eu 5d": 1, "the rest": 6}, "shares_within_0.3_eV_of_the_conduction_band_bottom_percent": {"Eu 4f": 84, "O 2p": 9, "Cl 3p": 4, "Se 4p": 1, "Eu 5d": 1, "the rest": 2}, "shares_of_the_highest_filled_state_percent": {"O 2p": 43, "Eu 4f": 29, "Cl 3p": 13, "Se 4p": 6, "Eu 5d": 1, "the rest": 7}, "shares_of_the_lowest_empty_state_percent": {"Eu 4f": 85, "O 2p": 8, "Cl 3p": 4, "Se 4p": 1, "the rest": 2}}, "structure": {"cell": {"a": 7.311, "b": 7.104, "c": 8.96}, "sites": [["Eu", "4c", 0.1107, 0.25, 0.0402], ["Se", "4c", 0.2139, 0.25, 0.6345], ["Cl", "4c", 0.453, 0.25, 0.1794], ["O", "4c", 0.2567, 0.25, 0.8186], ["O", "8d", 0.1422, 0.5754, 0.0715]], "relaxed_in": "r²SCAN", "starting_structure": "a calculated one from the Materials Project"}, "ground_state": {"method": "r²SCAN", "program": "our DFT code", "energy_above_hull_meV_per_atom": 0, "magnetic_order": "antiferromagnetic", "kind_of_order_is_decided_in_this_method": false}, "notes_on_the_results": {"notes": ["The remaining notes are on the crystal's structure and ground state.", "Its Eu has a moment of about 6 μB, which marks it as trivalent, or nearly so. The real trivalent ion has no moment in its ground state, since its orbital moment, which is left out here, cancels its spin. r²SCAN also puts its one empty majority-spin 4f level at or just above the Fermi level, which closes any real gap or makes it far too narrow.", "The magnetic order is undecided, since the states that were compared may fill their orbitals differently.", "In its magnetic order, a distortion strains the crystal by up to 0.4% and shifts atoms by up to 0.03 Å, which is averaged out in the structure that is given."]}, "run_times": {"this_property": ["Our DFT code, r²SCAN single point with density of states (48 atoms, 36 k-points, 200-point k-mesh for the density of states, spin-polarised): 6.3 min on 16 vCPUs (AMD EPYC)."]}}